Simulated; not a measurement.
{"formula": "KTlSn2Br6", "space_group": "R3", "property": "refractive index and optical absorption", "method": {"name": "r²SCAN+rVV10 by independent particles, moved to HSE06's gap, without excitons, local fields, phonons or spin–orbit coupling", "program": "dft", "known_error": "In our tests on 54 crystals with direct gaps over 1.2 eV, it missed the refractive index measured below the gap by 3% on average, while Abbe numbers were about a quarter too high, and absorption near the edge was often only half the measured."}, "notes": ["If p, d or f levels of Tl form a band edge, spin–orbit coupling mixes them, which can shrink the spread between polarisations.", "The onsets share the error of HSE06's gap. In our tests on 56 compounds of Tl, Pb or Bi, HSE06 without spin–orbit coupling missed the measured gap by 0.5 eV on average, and was usually too wide.", "If this is a halide perovskite, its gap with the coupling is far too narrow: in our tests by 0.5 eV with germanium, and in static cubic cells by 1.1 to 2.1 with tin and 1.5 with lead.", "The remaining notes are on the crystal's structure and ground state.", "Without spin–orbit coupling, the gap in r²SCAN+rVV10 of a halide of Tl or Pb is typically about 10% too narrow.", "With spin–orbit coupling a gap in r²SCAN+rVV10 is usually too narrow, so it needn't be nearer the real one than the gap without."], "caution": "Some of these results are doubtful; see the notes after them.", "values": {"refractive_index_at_long_wavelengths": 2.14, "electronic_permittivity": 4.58, "refractive_index_at_589_nm": 2.28, "refractive_index_at_589_nm_by_polarisation": {"across c": 2.31, "along c": 2.21}, "birefringence_at_long_wavelengths": 0.079, "birefringence_at_589_nm": 0.099, "abbe_number": 9.8, "onset_of_direct_absorption_at_1_per_μm_eV": 3.25, "onset_above_band_gap_eV": 0.02, "onset_of_direct_absorption_at_10_per_μm_eV": 3.46, "direct_absorption_at_589_nm_per_μm": 0, "efficiency_of_an_ideal_solar_cell_0.5_μm_thick_by_direct_absorption_percent": 2.5}, "structure": {"cell": {"a": 8.355, "c": 17.534}, "sites": [["K", "3a", 0, 0, 0], ["Tl", "3a", 0, 0, 0.5048], ["Sn", "3a", 0, 0, 0.2654], ["Sn", "3a", 0, 0, 0.7607], ["Br", "9b", 0.0477, 0.6285, 0.5204], ["Br", "9b", 0.0575, 0.412, 0.027]], "relaxed_in": "r²SCAN+rVV10", "starting_structure": "a calculated one from the Alexandria database"}, "ground_state": {"method": "r²SCAN+rVV10", "program": "dft", "energy_above_hull_meV_per_atom": 43, "magnetic_order": "none"}, "notes_on_the_results": {"notes": ["Every transition is moved up by 0.38 eV, which makes the least direct gap 3.25 eV, as in HSE06. The band gap in HSE06 is 3.23 eV, and without phonons nothing is absorbed between the two.", "The transition across r²SCAN+rVV10's least direct gap, at Γ, is allowed: its Kane energy 2|p|²/m is 3.89 eV, as a mean over polarisations (5.8 across c and 0.00 along c). That is summed over the 2 transitions within about 0.03 eV of the lowest.", "Some polarisation reaches 1 per μm at 3.25 eV, and at 3.33 eV all of them do, a spread of 0.08 eV. By axis, it is first reached at 3.25 eV across c and 3.33 eV along c.", "Up to 10 eV, the mean ε₂, smoothed by 0.1 eV, has peaks of 5.6 at 3.7 eV and 6.7 at 6.1 eV.", "Spin–orbit coupling, which is left out, narrows the least direct gap by 0.26 eV, and may move the onsets by as much.", "The remaining notes are on the crystal's structure and ground state.", "The crystal's relaxation moved far from the starting structure."]}, "run_times": {"this_property": ["HSE06 single point with band energies (10 atoms, 3×3×3 k-mesh, bands at 6 k-points): 17 s on 16 vCPUs (AMD EPYC).", "r²SCAN+rVV10 single point with independent-particle optics (10 atoms, 4×4×4 k-mesh, 107 bands, k·p interpolation between the k-points): 52 s on 4 vCPUs (Intel Xeon).", "r²SCAN+rVV10 single point with independent-particle optics (10 atoms, 4×4×4 k-mesh, 1 k-point for the optics, 25 empty bands): 42 s on 4 vCPUs (Intel Xeon).", "Together these used 11 vCPU-minutes."]}}